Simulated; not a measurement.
{"material": "amorphous In₀.₆Y₀.₄O₀.₉₁N₀.₃₉ on GaAs", "family": "amorphous insulators on silicon, germanium and other cubic channels", "design": {"channel": "GaAs", "host": "In", "guest": "Y", "share": 0.4, "nitrogen": 0.3}, "what": "one periodic stack of amorphous In₀.₆Y₀.₄O₀.₉₁N₀.₃₉ and GaAs(001), with two interfaces", "formula": "Ga48In37Y25As40N28O63", "method": "A stack is periodic, with two abrupt interfaces on GaAs(001), and has no native oxide, interlayer, hydrogen or fixed charge. Both of the channel's faces end in Ga. The insulator has just enough extra anions to take the electrons of the faces' cut bonds. The insulator was melted and quenched between the faces by the learned potential PET-MAD, with every mass set to 25 u, under restraints that keep the channel whole, its back bonds free of anions, the anions apart and the film unpolarised. Then r²SCAN relaxed it for up to about eight steps at one k-point, with the channel's inner planes held, and lined up the two sides by the potentials at their atoms. The insulator's edges are medians over 6 cells of the glass alone, which PET-MAD quenched and r²SCAN relaxed. They are from PBE0 with 1/ε∞ of exact exchange, in one snapshot of PET-MAD's zero-point and 300 K vibrations. The channel's edges are HSE06's at r²SCAN's lattice, with the valence edge raised as spin–orbit coupling raises r²SCAN's. The code is our DFT code, but for the channel's lattice and spin–orbit shift and the glass's ε∞, which are VASP's.", "check_against_measurements": {"summary": "This method failed its check, against internal photoemission from one group on 12 channels and photoemission from seven groups on silicon. Between channels, a change in the insulator's conduction edge over the channel's valence edge was 0.68 eV off (root mean square), where 0.5 was allowed and predicting no change gives 0.70. A change of insulator was 0.69 eV off for electrons, against 0.64, and 0.87 for holes, against 0.92. Without silica, both were about twice as far off as predicting no change. Against internal photoemission, the conduction edges of insulators other than silica lay 0.5 eV too low on silicon, on average, and 0.5 eV too high on germanium. Barriers for holes were 0.7 eV too high on average, and Al₂O₃'s and HfO₂'s on silicon 0.9 to 2.3 eV too high. Nine of the alloy channels weren't compared, SiGe among them. The channel's gap, which the barrier for electrons subtracts, is unchecked, as are the density, the permittivity and the bonds.", "properties": {}}, "caveats": ["The potential feels no long-range field, and it sets where the ions near the interface end up, and so the interface's dipole. Melting eight pairs again in r²SCAN moved their mean barriers by up to 0.7 eV, and the standard errors leave that out.", "A stack has a gap if r²SCAN gives it over 0.3 eV at its one k-point. The others are averaged in, and the mean is unsound if they are the majority.", "By our own rule, a cell is partly crystallised if its cations' strongest Bragg peak is over half a perfect crystal's. Glassy ones have 0.15 to 0.4 of it, and some lie between.", "The hybrid's gaps of these glasses can miss those of real films by about 2 eV either way. Silica's is 9.9 eV against a measured 8.9 (Afanas'ev and Stesmans, 2000)."], "this_stack": {"electron_barrier_ev": -0.669, "hole_barrier_ev": 1.672, "r2scan_gap_at_one_k_point_ev": 0.675}, "mean_of_all_stacks": {"electron_barrier_ev": -0.629, "hole_barrier_ev": 1.632, "percent_with_a_gap": 80.0}, "partly_crystallised": false, "strongest_bragg_peak_of_the_cations": 0.198, "mean_atom_of_the_channel_faces": {"bonds_to_insulator_anions": 1.938, "bonds_to_insulator_cations": 0.188, "bonds_along_the_face": 0.0, "share_with_under_four_bonds": 0.062}, "largest_force_left_ev_angstrom": 0.773, "quench_ps": 13.8, "structure_from_learned_potential": {"lattice_angstrom": [[11.336, 0.0, 0.0], [0.0, 11.336, 0.0], [0.0, 0.0, 34.605]], "sites_fractional": [["Ga", 0.0368, 0.0156, 0.416], ["Ga", 0.2255, 0.2426, 0.4102], ["Ga", 0.9811, 0.5055, 0.4029], ["Ga", 0.326, 0.748, 0.4212], ["Ga", 0.5229, 0.9954, 0.4028], ["Ga", 0.732, 0.2186, 0.4177], ["Ga", 0.524, 0.4899, 0.4134], ["Ga", 0.7056, 0.7307, 0.4142], ["As", 0.1154, 0.3758, 0.3681], ["As", 0.3736, 0.1316, 0.3689], ["As", 0.1409, 0.8639, 0.3762], ["As", 0.3843, 0.6092, 0.3705], ["As", 0.638, 0.3648, 0.3709], ["As", 0.8846, 0.1226, 0.3731], ["As", 0.6333, 0.8663, 0.3633], ["As", 0.8595, 0.6389, 0.3685], ["Ga", 0.9923, 0.2459, 0.3275], ["Ga", 0.2474, 0.997, 0.3303], ["Ga", 0.0063, 0.7585, 0.3303], ["Ga", 0.2494, 0.5019, 0.3281], ["Ga", 0.5029, 0.2531, 0.3286], ["Ga", 0.7604, 0.0046, 0.3283], ["Ga", 0.4956, 0.7432, 0.3272], ["Ga", 0.7485, 0.4981, 0.3279], ["As", 0.125, 0.125, 0.2867], ["As", 0.375, 0.375, 0.2867], ["As", 0.125, 0.625, 0.2867], ["As", 0.375, 0.875, 0.2867], ["As", 0.625, 0.125, 0.2867], ["As", 0.875, 0.375, 0.2867], ["As", 0.625, 0.625, 0.2867], ["As", 0.875, 0.875, 0.2867], ["Ga", 0.0, 0.0, 0.2457], ["Ga", 0.25, 0.25, 0.2457], ["Ga", 0.0, 0.5, 0.2457], ["Ga", 0.25, 0.75, 0.2457], ["Ga", 0.5, 0.0, 0.2457], ["Ga", 0.75, 0.25, 0.2457], ["Ga", 0.5, 0.5, 0.2457], ["Ga", 0.75, 0.75, 0.2457], ["As", 0.125, 0.375, 0.2047], ["As", 0.375, 0.125, 0.2047], ["As", 0.125, 0.875, 0.2047], ["As", 0.375, 0.625, 0.2047], ["As", 0.625, 0.375, 0.2047], ["As", 0.875, 0.125, 0.2047], ["As", 0.625, 0.875, 0.2047], ["As", 0.875, 0.625, 0.2047], ["Ga", 0.0, 0.25, 0.1638], ["Ga", 0.25, 0.0, 0.1638], ["Ga", 0.0, 0.75, 0.1638], ["Ga", 0.25, 0.5, 0.1638], ["Ga", 0.5, 0.25, 0.1638], ["Ga", 0.75, 0.0, 0.1638], ["Ga", 0.5, 0.75, 0.1638], ["Ga", 0.75, 0.5, 0.1638], ["As", 0.125, 0.125, 0.1229], ["As", 0.375, 0.375, 0.1229], ["As", 0.125, 0.625, 0.1229], ["As", 0.375, 0.875, 0.1229], ["As", 0.625, 0.125, 0.1229], ["As", 0.875, 0.375, 0.1229], ["As", 0.625, 0.625, 0.1229], ["As", 0.875, 0.875, 0.1229], ["Ga", 0.9989, 0.0018, 0.0801], ["Ga", 0.258, 0.2422, 0.0796], ["Ga", 0.0038, 0.4956, 0.0833], ["Ga", 0.2515, 0.7505, 0.0801], ["Ga", 0.5005, 0.0008, 0.0786], ["Ga", 0.7539, 0.2464, 0.0802], ["Ga", 0.4989, 0.5025, 0.0819], ["Ga", 0.7457, 0.7563, 0.0838], ["As", 0.1294, 0.3737, 0.0418], ["As", 0.3806, 0.1167, 0.0322], ["As", 0.1176, 0.8715, 0.0383], ["As", 0.3883, 0.6353, 0.0386], ["As", 0.6259, 0.3751, 0.0422], ["As", 0.8864, 0.1299, 0.0339], ["As", 0.6373, 0.8797, 0.0374], ["As", 0.8747, 0.6302, 0.0469], ["Ga", 0.0523, 0.2253, 0.995], ["Ga", 0.2376, 0.9839, 0.992], ["Ga", 0.9591, 0.7665, 0.0011], ["Ga", 0.2582, 0.5016, 0.0038], ["Ga", 0.4842, 0.2892, 0.9967], ["Ga", 0.7707, 0.9949, 0.992], ["Ga", 0.5516, 0.7266, 0.9958], ["Ga", 0.7541, 0.5111, 0.0069], ["O", 0.4788, 0.4093, 0.4575], ["In", 0.5464, 0.5542, 0.7515], ["N", 0.9837, 0.676, 0.9556], ["In", 0.2766, 0.5554, 0.7482], ["In", 0.3817, 0.8793, 0.7316], ["In", 0.9233, 0.7503, 0.6213], ["O", 0.408, 0.9157, 0.7942], ["N", 0.1663, 0.1046, 0.4383], ["N", 0.2095, 0.5503, 0.9538], ["O", 0.5041, 0.7733, 0.857], ["O", 0.9472, 0.5227, 0.4527], ["N", 0.7965, 0.8435, 0.8626], ["N", 0.4333, 0.8778, 0.4349], ["O", 0.8229, 0.8045, 0.572], ["O", 0.3967, 0.14, 0.6116], ["Y", 0.8976, 0.397, 0.8541], ["O", 0.2455, 0.0501, 0.8671], ["N", 0.6123, 0.1003, 0.4329], ["Y", 0.8564, 0.1178, 0.6402], ["Y", 0.3347, 0.7483, 0.8206], ["O", 0.0951, 0.793, 0.6319], ["Y", 0.0694, 0.8348, 0.7587], ["N", 0.7295, 0.7894, 0.465], ["In", 0.0254, 0.1975, 0.5662], ["In", 0.3773, 0.0757, 0.8254], ["Y", 0.1115, 0.3522, 0.6799], ["In", 0.7343, 0.1815, 0.5514], ["O", 0.727, 0.4751, 0.8751], ["Y", 0.3122, 0.3793, 0.8201], ["O", 0.3956, 0.051, 0.7116], ["O", 0.0155, 0.2383, 0.5043], ["O", 0.3886, 0.1303, 0.4907], ["Y", 0.8757, 0.4044, 0.6158], ["N", 0.8746, 0.7668, 0.7521], ["N", 0.7998, 0.7534, 0.6656], ["Y", 0.758, 0.9914, 0.4656], ["In", 0.9433, 0.9187, 0.539], ["Y", 0.6171, 0.2471, 0.8229], ["In", 0.3504, 0.5141, 0.6403], ["N", 0.6474, 0.6394, 0.7985], ["O", 0.5361, 0.8146, 0.9518], ["O", 0.2368, 0.5251, 0.6893], ["N", 0.6851, 0.0822, 0.6045], ["N", 0.4805, 0.3851, 0.6244], ["In", 0.4273, 0.7478, 0.9134], ["O", 0.2642, 0.2425, 0.6835], ["Y", 0.2053, 0.7182, 0.676], ["In", 0.5815, 0.8055, 0.7753], ["O", 0.1159, 0.6549, 0.742], ["O", 0.2413, 0.3328, 0.4543], ["O", 0.5034, 0.5648, 0.9059], ["O", 0.3526, 0.3782, 0.9837], ["O", 0.725, 0.0713, 0.9439], ["N", 0.0133, 0.783, 0.5072], ["O", 0.7898, 0.2148, 0.854], ["O", 0.2737, 0.3321, 0.8813], ["O", 0.5986, 0.7709, 0.604], ["Y", 0.3595, 0.4416, 0.9238], ["O", 0.1495, 0.8082, 0.815], ["O", 0.7805, 0.058, 0.6977], ["In", 0.8801, 0.6814, 0.4823], ["In", 0.8348, 0.2825, 0.716], ["O", 0.3646, 0.3995, 0.5436], ["In", 0.8482, 0.0959, 0.8987], ["O", 0.0087, 0.2134, 0.7191], ["In", 0.7863, 0.88, 0.711], ["O", 0.584, 0.6306, 0.4321], ["O", 0.6964, 0.4906, 0.6024], ["O", 0.417, 0.4269, 0.7605], ["In", 0.8807, 0.7786, 0.9168], ["In", 0.3221, 0.0135, 0.4488], ["O", 0.1275, 0.5139, 0.5146], ["N", 0.5426, 0.088, 0.8638], ["N", 0.4076, 0.6962, 0.7577], ["In", 0.6591, 0.4604, 0.9322], ["Y", 0.7192, 0.6375, 0.5648], ["In", 0.8198, 0.7174, 0.8094], ["In", 0.0154, 0.4878, 0.9486], ["Y", 0.1706, 0.19, 0.9101], ["O", 0.8229, 0.4479, 0.9622], ["O", 0.0499, 0.7975, 0.8892], ["Y", 0.1006, 0.6337, 0.8558], ["O", 0.808, 0.553, 0.5186], ["O", 0.1783, 0.3865, 0.7536], ["In", 0.2765, 0.0707, 0.6634], ["N", 0.5867, 0.8737, 0.7178], ["N", 0.8663, 0.3027, 0.5626], ["In", 0.1523, 0.9603, 0.6071], ["In", 0.2943, 0.2946, 0.59], ["Y", 0.5268, 0.7424, 0.4854], ["O", 0.7744, 0.0087, 0.5277], ["N", 0.2117, 0.1631, 0.5549], ["In", 0.125, 0.5363, 0.5742], ["Y", 0.4091, 0.7551, 0.5803], ["N", 0.5378, 0.3133, 0.9431], ["O", 0.2507, 0.6657, 0.562], ["In", 0.6312, 0.4352, 0.6599], ["O", 0.5673, 0.255, 0.5396], ["O", 0.5366, 0.6141, 0.5396], ["Y", 0.8912, 0.3815, 0.4982], ["N", 0.7479, 0.2673, 0.4701], ["In", 0.8282, 0.6149, 0.7075], ["O", 0.8694, 0.8802, 0.9707], ["In", 0.5339, 0.4292, 0.5648], ["Y", 0.5573, 0.1942, 0.6409], ["Y", 0.312, 0.4739, 0.4891], ["O", 0.9854, 0.333, 0.8032], ["N", 0.3849, 0.701, 0.646], ["N", 0.8648, 0.951, 0.8579], ["N", 0.3236, 0.676, 0.471], ["O", 0.2042, 0.871, 0.7155], ["Y", 0.3963, 0.0595, 0.5522], ["O", 0.0179, 0.1287, 0.8828], ["Y", 0.608, 0.0819, 0.7364], ["In", 0.8378, 0.0712, 0.8061], ["O", 0.6783, 0.9592, 0.7961], ["In", 0.0861, 0.208, 0.773], ["O", 0.1548, 0.1118, 0.9707], ["O", 0.2636, 0.1984, 0.7931], ["O", 0.7486, 0.1994, 0.7696], ["O", 0.9333, 0.9824, 0.4531], ["In", 0.5539, 0.2432, 0.4759], ["N", 0.9244, 0.4563, 0.7101], ["O", 0.5438, 0.2314, 0.7028], ["O", 0.9968, 0.2589, 0.6347], ["O", 0.0181, 0.0332, 0.7916], ["N", 0.6374, 0.5724, 0.6998], ["O", 0.9414, 0.5795, 0.8197], ["O", 0.2764, 0.6982, 0.8846], ["In", 0.573, 0.1528, 0.919], ["O", 0.0249, 0.4873, 0.8878], ["O", 0.2984, 0.9126, 0.5737], ["N", 0.9833, 0.0199, 0.5887], ["O", 0.9543, 0.5795, 0.5993], ["In", 0.6208, 0.9203, 0.8558], ["O", 0.6392, 0.5953, 0.9785], ["O", 0.271, 0.8733, 0.9533], ["In", 0.1745, 0.7056, 0.507], ["In", 0.6693, 0.9211, 0.5753], ["O", 0.5193, 0.8864, 0.536], ["N", 0.7524, 0.2897, 0.6583], ["Y", 0.374, 0.2475, 0.7345], ["Y", 0.0803, 0.9584, 0.8528], ["O", 0.5018, 0.3969, 0.8366], ["In", 0.188, 0.2021, 0.4946], ["Y", 0.0194, 0.4933, 0.7656], ["O", 0.2412, 0.5607, 0.8153], ["O", 0.4958, 0.166, 0.7835], ["In", 0.5817, 0.5632, 0.8503], ["In", 0.1642, 0.7311, 0.9405], ["O", 0.0443, 0.3042, 0.9483], ["Y", 0.5776, 0.7394, 0.6655], ["N", 0.1931, 0.4261, 0.6176]]}, "structure_after_r2scan": {"lattice_angstrom": [[11.336, 0.0, 0.0], [0.0, 11.336, 0.0], [0.0, 0.0, 34.605]], "sites_fractional": [["Ga", 0.0282, 0.0132, 0.4209], ["Ga", 0.2206, 0.2392, 0.4092], ["Ga", 0.9748, 0.5026, 0.4016], ["Ga", 0.3112, 0.7525, 0.418], ["Ga", 0.5135, 0.9981, 0.4023], ["Ga", 0.7227, 0.2213, 0.4202], ["Ga", 0.5145, 0.4914, 0.4122], ["Ga", 0.6992, 0.7277, 0.4136], ["As", 0.1119, 0.3743, 0.3678], ["As", 0.3695, 0.1322, 0.3685], ["As", 0.1346, 0.8645, 0.3778], ["As", 0.3792, 0.6101, 0.3696], ["As", 0.6357, 0.3653, 0.3718], ["As", 0.8789, 0.1199, 0.3764], ["As", 0.6288, 0.8681, 0.364], ["As", 0.8566, 0.6397, 0.3681], ["Ga", 0.9893, 0.2425, 0.3282], ["Ga", 0.2447, 0.9951, 0.3305], ["Ga", 0.0051, 0.7567, 0.3301], ["Ga", 0.2474, 0.5, 0.3277], ["Ga", 0.5026, 0.2526, 0.3286], ["Ga", 0.7584, 0.0032, 0.3288], ["Ga", 0.4944, 0.7424, 0.3271], ["Ga", 0.7472, 0.4968, 0.3279], ["As", 0.125, 0.125, 0.2867], ["As", 0.375, 0.375, 0.2867], ["As", 0.125, 0.625, 0.2867], ["As", 0.375, 0.875, 0.2867], ["As", 0.625, 0.125, 0.2867], ["As", 0.875, 0.375, 0.2867], ["As", 0.625, 0.625, 0.2867], ["As", 0.875, 0.875, 0.2867], ["Ga", 0.0, 0.0, 0.2457], ["Ga", 0.25, 0.25, 0.2457], ["Ga", 0.0, 0.5, 0.2457], ["Ga", 0.25, 0.75, 0.2457], ["Ga", 0.5, 0.0, 0.2457], ["Ga", 0.75, 0.25, 0.2457], ["Ga", 0.5, 0.5, 0.2457], ["Ga", 0.75, 0.75, 0.2457], ["As", 0.125, 0.375, 0.2047], ["As", 0.375, 0.125, 0.2047], ["As", 0.125, 0.875, 0.2047], ["As", 0.375, 0.625, 0.2047], ["As", 0.625, 0.375, 0.2047], ["As", 0.875, 0.125, 0.2047], ["As", 0.625, 0.875, 0.2047], ["As", 0.875, 0.625, 0.2047], ["Ga", 0.0, 0.25, 0.1638], ["Ga", 0.25, 0.0, 0.1638], ["Ga", 0.0, 0.75, 0.1638], ["Ga", 0.25, 0.5, 0.1638], ["Ga", 0.5, 0.25, 0.1638], ["Ga", 0.75, 0.0, 0.1638], ["Ga", 0.5, 0.75, 0.1638], ["Ga", 0.75, 0.5, 0.1638], ["As", 0.125, 0.125, 0.1229], ["As", 0.375, 0.375, 0.1229], ["As", 0.125, 0.625, 0.1229], ["As", 0.375, 0.875, 0.1229], ["As", 0.625, 0.125, 0.1229], ["As", 0.875, 0.375, 0.1229], ["As", 0.625, 0.625, 0.1229], ["As", 0.875, 0.875, 0.1229], ["Ga", 0.9983, 0.0017, 0.0796], ["Ga", 0.2575, 0.2423, 0.0794], ["Ga", 0.0027, 0.4963, 0.0835], ["Ga", 0.2508, 0.7508, 0.08], ["Ga", 0.4996, 0.0017, 0.0783], ["Ga", 0.7544, 0.2459, 0.0801], ["Ga", 0.4989, 0.5029, 0.0818], ["Ga", 0.7444, 0.7578, 0.0835], ["As", 0.126, 0.3731, 0.0421], ["As", 0.3795, 0.1179, 0.0318], ["As", 0.116, 0.8699, 0.0379], ["As", 0.388, 0.6368, 0.0387], ["As", 0.6255, 0.3743, 0.0424], ["As", 0.886, 0.131, 0.0333], ["As", 0.6368, 0.8834, 0.037], ["As", 0.8745, 0.6308, 0.0473], ["Ga", 0.0526, 0.2246, 0.9944], ["Ga", 0.2369, 0.9827, 0.9917], ["Ga", 0.9537, 0.7684, 0.0008], ["Ga", 0.2549, 0.5028, 0.0052], ["Ga", 0.4828, 0.293, 0.9964], ["Ga", 0.7679, 0.9991, 0.9905], ["Ga", 0.5492, 0.7317, 0.9959], ["Ga", 0.7537, 0.5112, 0.0076], ["O", 0.4661, 0.4126, 0.4564], ["In", 0.5274, 0.5538, 0.7501], ["N", 0.9757, 0.6772, 0.9557], ["In", 0.2526, 0.5598, 0.7497], ["In", 0.3634, 0.8835, 0.7322], ["In", 0.9053, 0.7599, 0.6163], ["O", 0.3803, 0.9209, 0.7937], ["N", 0.1614, 0.1032, 0.4386], ["N", 0.2028, 0.5524, 0.9557], ["O", 0.4905, 0.775, 0.8577], ["O", 0.9289, 0.5151, 0.4506], ["N", 0.7808, 0.8423, 0.8644], ["N", 0.4263, 0.8765, 0.4333], ["O", 0.8022, 0.808, 0.568], ["O", 0.373, 0.1413, 0.6119], ["Y", 0.8775, 0.4149, 0.86], ["O", 0.2374, 0.0494, 0.8676], ["N", 0.6014, 0.1033, 0.4334], ["Y", 0.8281, 0.1232, 0.6268], ["Y", 0.3241, 0.7522, 0.8212], ["O", 0.0773, 0.7954, 0.6288], ["Y", 0.0569, 0.8355, 0.7593], ["N", 0.7228, 0.7866, 0.4647], ["In", 0.0121, 0.1859, 0.5591], ["In", 0.3666, 0.079, 0.8258], ["Y", 0.0968, 0.3607, 0.6827], ["In", 0.716, 0.1865, 0.5408], ["O", 0.725, 0.5246, 0.8795], ["Y", 0.3155, 0.3821, 0.8218], ["O", 0.3724, 0.0536, 0.7113], ["O", 0.0048, 0.2386, 0.5006], ["O", 0.3782, 0.1279, 0.4905], ["Y", 0.8572, 0.4082, 0.6146], ["N", 0.8535, 0.8116, 0.7572], ["N", 0.7879, 0.7601, 0.664], ["Y", 0.7498, 0.9846, 0.4608], ["In", 0.9265, 0.92, 0.5312], ["Y", 0.6165, 0.2351, 0.8226], ["In", 0.3235, 0.5156, 0.6381], ["N", 0.6323, 0.6373, 0.7965], ["O", 0.5335, 0.8131, 0.9507], ["O", 0.217, 0.534, 0.6893], ["N", 0.651, 0.088, 0.5965], ["N", 0.4546, 0.3887, 0.6225], ["In", 0.4122, 0.753, 0.9148], ["O", 0.2467, 0.2479, 0.6831], ["Y", 0.1891, 0.7225, 0.6724], ["In", 0.567, 0.8008, 0.772], ["O", 0.086, 0.6504, 0.7474], ["O", 0.2334, 0.3333, 0.4528], ["O", 0.4867, 0.5698, 0.9062], ["O", 0.347, 0.3771, 0.9858], ["O", 0.7249, 0.0738, 0.9423], ["N", 0.996, 0.7604, 0.5142], ["O", 0.7476, 0.2508, 0.8743], ["O", 0.274, 0.3308, 0.8823], ["O", 0.5816, 0.7748, 0.6022], ["Y", 0.3525, 0.4424, 0.9258], ["O", 0.1371, 0.8071, 0.8154], ["O", 0.7626, 0.0694, 0.6902], ["In", 0.8674, 0.6731, 0.4818], ["In", 0.8355, 0.2752, 0.7013], ["O", 0.3422, 0.4006, 0.5429], ["In", 0.8412, 0.1018, 0.8957], ["O", 0.9955, 0.2271, 0.7258], ["In", 0.7696, 0.891, 0.7071], ["O", 0.578, 0.6296, 0.4312], ["O", 0.6767, 0.4945, 0.6007], ["O", 0.3969, 0.4296, 0.7593], ["In", 0.8706, 0.7774, 0.9168], ["In", 0.3133, 0.0072, 0.4497], ["O", 0.1097, 0.5095, 0.5122], ["N", 0.5332, 0.0915, 0.8639], ["N", 0.3917, 0.6996, 0.7568], ["In", 0.6513, 0.4771, 0.9334], ["Y", 0.7013, 0.6393, 0.5625], ["In", 0.8001, 0.7202, 0.8104], ["In", 0.0121, 0.4893, 0.9499], ["Y", 0.1662, 0.1895, 0.9097], ["O", 0.8199, 0.4517, 0.9622], ["O", 0.0367, 0.8008, 0.8889], ["Y", 0.0897, 0.6389, 0.8539], ["O", 0.7943, 0.5461, 0.5189], ["O", 0.1546, 0.3929, 0.7525], ["In", 0.2564, 0.0764, 0.6623], ["N", 0.5713, 0.8809, 0.7159], ["N", 0.854, 0.2808, 0.5676], ["In", 0.1363, 0.9611, 0.6042], ["In", 0.2714, 0.2967, 0.5891], ["Y", 0.5114, 0.7429, 0.4823], ["O", 0.7542, 0.0069, 0.5224], ["N", 0.1977, 0.1619, 0.5531], ["In", 0.1019, 0.5413, 0.5716], ["Y", 0.3929, 0.7533, 0.577], ["N", 0.5355, 0.3267, 0.9436], ["O", 0.2358, 0.6622, 0.5591], ["In", 0.6039, 0.4413, 0.6573], ["O", 0.5488, 0.2662, 0.537], ["O", 0.5185, 0.6151, 0.5376], ["Y", 0.8832, 0.3838, 0.4969], ["N", 0.7337, 0.2658, 0.4743], ["In", 0.8062, 0.6124, 0.7008], ["O", 0.8646, 0.8816, 0.9707], ["In", 0.5121, 0.4326, 0.5632], ["Y", 0.5369, 0.1968, 0.6394], ["Y", 0.2979, 0.4758, 0.4877], ["O", 0.9627, 0.3392, 0.8095], ["N", 0.3665, 0.7014, 0.6431], ["N", 0.8522, 0.9521, 0.8564], ["N", 0.3087, 0.6769, 0.468], ["O", 0.1882, 0.8649, 0.7142], ["Y", 0.3876, 0.0608, 0.5523], ["O", 0.0114, 0.1297, 0.882], ["Y", 0.5903, 0.0878, 0.7358], ["In", 0.8256, 0.0141, 0.7963], ["O", 0.6468, 0.9438, 0.7989], ["In", 0.0647, 0.2125, 0.7804], ["O", 0.1533, 0.1101, 0.9702], ["O", 0.248, 0.2083, 0.7953], ["O", 0.7346, 0.1635, 0.7757], ["O", 0.9371, 0.9775, 0.4627], ["In", 0.5341, 0.2459, 0.474], ["N", 0.9019, 0.4605, 0.7081], ["O", 0.5232, 0.233, 0.7027], ["O", 0.9574, 0.2648, 0.6474], ["O", 0.0147, 0.0294, 0.7915], ["N", 0.6151, 0.5782, 0.6973], ["O", 0.924, 0.5862, 0.8197], ["O", 0.2613, 0.7059, 0.8847], ["In", 0.5892, 0.1805, 0.9143], ["O", 0.0165, 0.498, 0.8889], ["O", 0.2861, 0.9143, 0.5725], ["N", 0.9657, 0.0141, 0.584], ["O", 0.9325, 0.5841, 0.598], ["In", 0.6058, 0.9209, 0.859], ["O", 0.6383, 0.6002, 0.9807], ["O", 0.2677, 0.8695, 0.9531], ["In", 0.1613, 0.7045, 0.5035], ["In", 0.6506, 0.9224, 0.5701], ["O", 0.5005, 0.8842, 0.5326], ["N", 0.7203, 0.2967, 0.6523], ["Y", 0.3525, 0.2487, 0.7353], ["Y", 0.0725, 0.9585, 0.8531], ["O", 0.508, 0.3979, 0.8349], ["In", 0.1819, 0.2048, 0.493], ["Y", 0.9901, 0.4857, 0.766], ["O", 0.2401, 0.5616, 0.8172], ["O", 0.479, 0.1706, 0.7833], ["In", 0.5694, 0.5709, 0.8508], ["In", 0.1538, 0.7311, 0.94], ["O", 0.044, 0.3055, 0.948], ["Y", 0.556, 0.7458, 0.6635], ["N", 0.164, 0.4276, 0.6164]]}, "definitions": "The barrier for holes is the channel's valence edge less the insulator's, and that for electrons is the insulator's conduction edge less the channel's. By our own rule, the glass's valence edge passes over one filled level for every 20 anions, which in oxides usually puts it 0.2 to 0.7 eV under the highest, and with nitrogen can put it further. Its conduction edge passes over up to as many empty levels that are spread over fewer than ten atoms.", "run_times": ["r²SCAN and HSE06 on the channel's crystal in our DFT code (8 atoms): 46 s on 16 vCPUs (Intel Xeon).", "melt, quench and vibrations of the glass with PET-MAD, 6 runs (115 atoms): 1,806 to 2,741 s each on 4 vCPUs (AMD EPYC).", "r²SCAN relaxation of the glass in our DFT code, 6 runs (115 atoms): 207 to 934 s each on 16 vCPUs (AMD EPYC, Intel Xeon).", "levels of the glass in our DFT code, once with HSE06 and twice with dielectric-dependent PBE0, 6 runs (115 atoms): 429 to 728 s each on 16 vCPUs (AMD EPYC, Intel Xeon).", "melt and quench of the insulator on the channel with PET-MAD, 10 runs (241 atoms): 912 to 1,546 s each on 16 vCPUs (AMD EPYC).", "r²SCAN relaxation of the stack in our DFT code, 10 runs (241 atoms): 264 to 825 s each on 16 vCPUs (AMD EPYC, Intel Xeon)."]}